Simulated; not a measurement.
{"formula": "MgNi2In", "space_group": "P4/mmm", "property": "plasma frequency and Fermi velocity", "method": {"name": "r²SCAN", "program": "The DFT code and BoltzTraP2 26.3.1", "known_error": "In our tests on 28 metals, its plasma frequencies missed the measured ones by 13% in the median and were mostly too high, most of all in the magnets Fe and FeSn, at 1.7 and 2.6 times the measured."}, "notes": ["BoltzTraP2 interpolated the bands from 800 irreducible k-points. The sums over the Fermi surface are at 300 K, without spin–orbit coupling. The plasma frequency is Drude's, unscreened. All electrons are taken to have one mean free path λ, which isn't calculated. Correlations that make electrons heavier are left out."], "caution": "The crystal's structure or ground state is in some doubt; see the notes after the results.", "values": {"plasma_frequency_eV": 6.04, "rms_fermi_velocity_1e5_m_per_s": 5.98, "resistivity_times_mean_free_path_1e-16_ohm_m2": 8.42, "lowest_plasma_frequency_eV": 5.81, "highest_plasma_frequency_eV": 6.48, "resistivity_times_mean_free_path_along_best_axis_1e-16_ohm_m2": 8.42, "resistivity_times_mean_free_path_along_worst_axis_1e-16_ohm_m2": 8.43}, "structure": {"cell": {"a": 4.239, "c": 3.199}, "sites": [["Mg", "1a", 0, 0, 0], ["Ni", "2e", 0, 0.5, 0.5], ["In", "1c", 0.5, 0.5, 0]], "relaxed_in": "r²SCAN", "starting_structure": "a calculated one from the Open Quantum Materials Database"}, "ground_state": {"method": "r²SCAN", "program": "dft", "energy_above_hull_meV_per_atom": 39, "magnetic_order": "none", "kind_of_order_is_decided_in_this_method": false}, "notes_on_the_results": {"notes": ["The plasma frequency is 5.81 eV in the ab plane and 6.48 along c, with a root mean square of 6.04. On their own k-mesh, these sums have 0.56 states per eV and atom at the Fermi level.", "The resistivity times λ is 8.42 × 10⁻¹⁶ Ω m² in the ab plane and 8.43 along c, with a harmonic mean of 8.42.", "The remaining notes are on the crystal's structure and ground state.", "Another structure of this formula, one from the Materials Project in space group Fm-3m, lies 24 meV per atom below the crystal.", "The magnetic order is undecided, since the lowest states are too close to rank with confidence."]}, "run_times": {"this_property": ["r²SCAN single point with band energies, 5 runs (4 atoms, 768 k-points): from 10 s (bands at 135 k-points) to 14 s (bands at 320 k-points) on 4 vCPUs (Intel Xeon), summing to 61 s.", "BoltzTraP2, band interpolation and Boltzmann transport, 3 runs (4 atoms, 3 bands): from 8 s (315 irreducible k-points) to 9 s (800 irreducible k-points) on 4 vCPUs (AMD EPYC), summing to 26 s.", "Together these used 5.8 vCPU-minutes."]}}